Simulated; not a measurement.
{"formula": "ScRhSb", "space_group": "F-43m", "property": "phonon-limited electrical resistivity", "method": {"name": "Harmonic phonons and their coupling to the electrons by linear response in PBEsol, with spin–orbit coupling, and then the Boltzmann equation, whose result our own script scales to the converged plasma energy", "program": "dft", "known_error": "In our tests on 16 heavy metals it gave 0.6 to 1.3 times the measured resistivities, and typically 0.85 times."}, "notes": ["The mesh of phonons stands for a supercell 13 Å wide. The electrons' smearing of 0.4 eV, with which the phonons were calculated, can hide a weak charge-density wave. For the sums over the Fermi surface, the phonons and their coupling were interpolated onto a much denser mesh.", "The wire is a square one along an edge of the cubic cell, whose walls scatter every electron diffusely. Wires in other directions may differ: in our two tests on cubic metals, they gave up to 7% more in NiAl, and about twice as much in ReO₃.", "Spin fluctuations are left out, and if they are strong here they would add to the resistivity.", "In our tests on 19 superconductors, which were without spin–orbit coupling, λ in PBEsol missed the value inferred from experiment by a factor of 1.4 on average.", "It's in PBEsol since we don't run r²SCAN's linear response with spin–orbit coupling."], "caution": "Some of these results are doubtful; see the notes after them.", "structure": {"cell": {"a": 6.285}, "sites": [["Sc", "4a", 0, 0, 0], ["Rh", "4c", 0.25, 0.25, 0.25], ["Sb", "4b", 0.5, 0.5, 0.5]], "relaxed_in": "r²SCAN", "starting_structure": "a calculated one, made by putting other elements into a structure from the Materials Project or the Crystallography Open Database and relaxing it with the learned potential PET-OMat"}, "values": {"resistivity_300K_microohm_cm": 29, "resistivity_rise_300K_percent_per_K": 0.36, "resistivity_77K_microohm_cm": 4.5, "resistivity_of_8nm_wire_along_best_of_three_axes_300K_microohm_cm": 45, "current_weighted_mean_free_path_300K_nm": 4.5, "drude_lifetime_300K_fs": 9.4, "electronic_thermal_conductivity_by_wiedemann_franz_300K_W_per_m_K": 25, "plasma_energy_eV": 4.2, "root_mean_square_fermi_speed_1e6_m_per_s": 0.39, "states_of_both_spins_at_fermi_level_per_eV_per_atom": 0.92, "electron_phonon_coupling_lambda": 0.43, "transport_electron_phonon_coupling": 0.45, "phonon_energy_below_which_half_of_the_transport_coupling_lies_meV": 18, "phonon_energy_below_which_half_of_the_resistivity_at_77K_lies_meV": 16}, "ground_state": {"method": "r²SCAN", "program": "dft", "energy_above_hull_meV_per_atom": 0, "magnetic_order": "none"}, "notes_on_the_results": {"notes": ["The values aren't for the structure given, but for the one to which it relaxes again in PBEsol without spin–orbit coupling, where its volume is 2.1% smaller.", "The density of states is averaged over much less than 0.1 eV, and a mean over that range differs from it.", "In μΩ cm, the resistivity is 1207 times the transport coupling, λ_tr, over the square of the plasma energy in eV, times 0.96 for how fully 300 K excites the phonons, and times 1.00 for the rest: the current favours the states that scatter least, and the bands change within kT of the Fermi level. The rise with temperature and the value at 77 K are by Ziman's formula, which at 77 K lay 10 to 80% above the full Boltzmann equation in our tests.", "The mean free path isn't scaled to the converged plasma energy, and its convergence with the mesh for the Fermi surface wasn't checked. With an eighth of the points on the mesh for the Fermi surface, the resistivity comes out within 1%, and the wire's differs by under 1%. The full mesh's density of states is within 3% of the converged one. The phonons' own mesh wasn't refined. The phonons were calculated directly at none of the wavevectors that would double the primitive cell, so an instability there could be missed."]}, "run_times": {"this_property": ["PBEsol single point (3 atoms, 5×5×5 k-mesh): 2 s on 4 vCPUs (AMD EPYC).", "PBEsol relaxation, 2 runs (3 atoms, 4 steps): 10 s (15×15×15 k-mesh) and 11 s (9×9×9 k-mesh) on 4 vCPUs (AMD EPYC).", "PBEsol+SOC DFPT electron–phonon coupling with its ground state, Boltzmann resistivity and Eliashberg equations (3 atoms, 9×9×9 k-mesh, 3×3×3 q-mesh, 22×22×22 fine k- and q-mesh): 9.5 min on 60 vCPUs (AMD EPYC).", "Together these used 9.5 vCPU-hours."]}}